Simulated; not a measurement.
{"formula": "C10H8AgN3O2", "space_group": "P2/c", "property": "Seebeck coefficient against doping and temperature", "of": {"carriers": "electrons"}, "method": {"name": "Boltzmann equation at a constant relaxation time, on r²SCAN's bands with spin–orbit coupling and without rVV10", "program": "The DFT code and BoltzTraP2 26.3.1", "known_error": "In our only tests with gaps over 1 eV in r²SCAN, on three oxides and TiCoSb, whose gaps reach 2.2 eV, it fell short of all 14 measured coefficients, typically by a third. Our checks add no k-points between the lines that a note describes, so a value can occasionally be off by several times what they show, above all where many bands cross near an edge, as in a supercell."}, "notes": ["Each mass is that of one parabolic band with as many electrons and the same conductivity or Seebeck coefficient. Those are of the electrons alone, and count the undoped crystal's own among them.", "The values without an axis are for grains of all orientations side by side. In so low a symmetry the axes are the conductivity's principal ones, which are found anew at each doping and temperature.", "While one sign of carrier conducts, the coefficient depends on how the relaxation time changes with energy, and not on its length. The second set of values has scattering in proportion to the density of states, which in doped crystals missed measurements by more, nearly always falling short, and sometimes had the wrong sign.", "The highest power factor is sought among the dopings of 10¹⁷ to 10²¹ per cm³ that give the coefficient the carriers' own sign, and leave the Fermi level within 0.5 eV of the gap.", "Doping only moves the Fermi level in the static crystal's bands, which is crude at 10²¹ per cm³. Phonon drag and polarons are left out, and whether the crystal can be so doped or so heated isn't calculated.", "The remaining notes are on the crystal's structure and ground state.", "r²SCAN+rVV10 puts Cu's and Ag's filled d levels too high, so such a compound's gap is typically 0.6 to 1.1 eV too narrow, and can close."], "caution": "Some of these results are doubtful; see the notes after them.", "values": {"net_doping_per_cm3": [1e+18, 1e+19, 1e+20, 1e+21], "seebeck_coefficient_microvolt_per_K": {"300 K": [-677, -479, -282, -98], "600 K": [-742, -546, -348, -153], "900 K": [null, -533, -376, -177]}, "seebeck_coefficient_with_scattering_by_density_of_states_microvolt_per_K": {"300 K": [-638, -440, -246, -75], "600 K": [-719, -523, -326, -143], "900 K": [null, -512, -373, -184]}, "seebeck_coefficient_by_axis_microvolt_per_K": {"best conducting": {"300 K": [-688, -490, -293, null], "600 K": [-752, -554, -355, null], "900 K": [442, null, null, null]}, "second": {"300 K": [-666, -468, -271, -84], "600 K": [-712, -522, -324, -124], "900 K": [null, -398, -345, -143]}, "third": {"300 K": [-661, -463, -269, -110], "600 K": [-755, -557, -360, -172], "900 K": [-708, -588, -391, -191]}}, "conductivity_over_relaxation_time_1e18_per_ohm_m_s": {"300 K": [0.0076, 0.076, 0.76, 7.2], "600 K": [0.0069, 0.069, 0.69, 6.4], "900 K": [0.021, 0.065, 0.62, 5.8]}, "conductivity_over_relaxation_time_by_axis_1e18_per_ohm_m_s": {"best conducting": {"300 K": [0.012, 0.12, 1.2, null], "600 K": [0.012, 0.12, 1.2, null], "900 K": [0.036, null, null, null]}, "second": {"300 K": [0.0072, 0.072, 0.71, 6.2], "600 K": [0.0057, 0.057, 0.56, 4.8], "900 K": [null, 0.051, 0.45, 3.8]}, "third": {"300 K": [0.0035, 0.035, 0.34, 2.9], "600 K": [0.0032, 0.032, 0.31, 3.0], "900 K": [0.0057, 0.031, 0.3, 2.9]}}, "undoped_seebeck_coefficient_microvolt_per_K": {"600 K": 268, "900 K": null}, "undoped_seebeck_coefficient_with_scattering_by_density_of_states_microvolt_per_K": {"600 K": 368, "900 K": 353}, "undoped_seebeck_coefficient_by_axis_microvolt_per_K": {"best conducting": {"600 K": 752, "900 K": 571}, "second": {"600 K": -836, "900 K": null}, "third": {"600 K": -950, "900 K": -712}}, "undoped_conductivity_over_relaxation_time_1e18_per_ohm_m_s": {"600 K": 0.00049, "900 K": 0.022}, "undoped_conductivity_over_relaxation_time_by_axis_1e18_per_ohm_m_s": {"best conducting": {"600 K": 0.001, "900 K": 0.047}, "second": {"600 K": 0.00035, "900 K": null}, "third": {"600 K": 8.8e-05, "900 K": 0.004}}, "undoped_carriers_of_each_sign_per_cm3": {"600 K": 2.6e+16, "900 K": 1.3e+18}, "fermi_level_above_the_conduction_band_bottom_eV": {"300 K": [-0.14, -0.08, -0.02, 0.08], "600 K": [-0.33, -0.21, -0.09, 0.06], "900 K": [-0.49, -0.36, -0.18, 0.02]}, "conductivity_mass_in_electron_masses": {"300 K": [3.7, 3.7, 3.7, 3.9], "600 K": [4.1, 4.1, 4.1, 4.4], "900 K": [4.5, 4.5, 4.6, 4.8]}, "seebeck_mass_in_electron_masses": {"300 K": [4.1, 4.1, 4.1, 3.5], "600 K": [3.5, 3.5, 3.4, 3.1], "900 K": [null, 2.9, 2.9, 2.6]}, "highest_power_factor_over_relaxation_time_1e10_W_per_m_K2_s": {"300 K": 8.6, "600 K": 15, "900 K": null}, "doping_at_that_power_factor_per_cm3": {"300 K": 4e+20, "600 K": 8e+20, "900 K": null}, "seebeck_coefficient_at_that_power_factor_microvolt_per_K": {"300 K": -162, "600 K": -175, "900 K": null}, "gap_of_these_bands_eV": 1.04}, "structure": {"cell": {"a": 7.337, "b": 5.896, "c": 11.47, "beta": 108.52}, "sites": [["Ag", "2e", 0, -0.0019, 0.25], ["C", "4g", 0.203, 0.1611, 0.5165], ["C", "4g", 0.3008, 0.2002, 0.9903], ["C", "4g", 0.3212, 0.1676, 0.6376], ["C", "4g", 0.4229, 0.2086, 0.1102], ["C", "4g", 0.4354, 0.0208, 0.1862], ["O", "4g", 0.1419, 0.4092, 0.2448], ["N", "2e", 0, 0.5224, 0.25], ["N", "4g", 0.1922, 0.0187, 0.9434], ["H", "4g", 0.1111, 0.3036, 0.4759], ["H", "4g", 0.2882, 0.3424, 0.9281], ["H", "4g", 0.3186, 0.3163, 0.6929], ["H", "4g", 0.5122, 0.3562, 0.1435]], "relaxed_in": "r²SCAN+rVV10", "starting_structure": "a measured one from the Crystallography Open Database"}, "ground_state": {"method": "r²SCAN+rVV10", "program": "dft", "energy_above_hull_meV_per_atom": 364, "magnetic_order": "none"}, "notes_on_the_results": {"notes": ["The undoped crystal's own electrons and holes change the coefficient by 10 μV/K or more up to 10¹⁹ per cm³ at 900 K, and the second set's often at heavier doping and lower temperature too. Those values hang on the gap, and on giving electrons and holes the same relaxation time. r²SCAN usually makes a gap too narrow. HSE06 gives these bands a gap of 2.16 eV.", "The bands have a gap of 1.04 eV, against a gap of 1.05 eV without spin–orbit coupling.", "Within 0.3 eV of their bottom, the conduction bands have minima at the zone-boundary point k = (0.5, 0.5, 0) (one valley). Here k is in the reciprocal axes of the conventional cell. Valleys with a barrier of under 15 meV between them count as one. Where two bands cross, the interpolation can make the crossing look like a valley.", "The sums count the calculated bands' states within 1.2 eV of the band edges, with BoltzTraP2's limit on the Fermi function's argument (fd._FD_XMAX) set to 60. For the second set, our script finds the mean squared velocity at each energy in bins of 0.005 meV, on up to eight randomly shifted k-meshes.", "BoltzTraP2 interpolated the bands from 519 k-points that symmetry leaves distinct, and misses further points near the edges by about 1 meV. The crystal's lattice planes lie up to 10.9 Å apart, so each k-point near a band edge was put on a line of 12 across the zone, at right angles to those planes. As a check, the sums were repeated with lines of half as many, and with a Fourier series that is smoother from one line to the next, each time with other random shifts. That changes the given tables of Seebeck coefficients and conductivities by 5% or less, with a coefficient's size taken as at least 86 μV/K and at most 500. Any that it changes by over 5%, or doesn't give, is null, as is an axis's coefficient wherever its conductivity is. So is any mass or power factor that rests on one, or itself changes by over 10%, or whose best doping isn't settled.", "The undoped values hang on the gap, and the coefficient above all on the assumption that electrons and holes have the same relaxation time. At 600 K they hold only for a perfect crystal, since a real one's defects can outnumber so few carriers. At 300 K so few carriers cross the gap that they aren't given.", "The remaining notes are on the crystal's structure and ground state.", "Its volume ends 5% smaller than in the measured structure from which it began. The calculation leaves out thermal and zero-point expansion."]}, "run_times": {"this_property": ["r²SCAN single point, 2 runs (48 atoms): 7 s (24 k-points) and 15 s (96 k-points) on 16 vCPUs (AMD EPYC).", "r²SCAN single point with band energies, 2 runs (48 atoms, 24 k-points): 13 s (bands at 41 k-points) and 14 s (bands at 63 k-points) on 16 vCPUs (AMD EPYC).", "r²SCAN+SOC single point with band energies, 3 runs (48 atoms, 24 k-points): from 23 s (bands at 17 k-points) to 90 s (bands at 175 k-points) on 16 vCPUs (AMD EPYC), summing to 2.4 min.", "r²SCAN+SOC single point with band energies, 2 runs (48 atoms, 24 k-points, bands at 170 k-points): 2.5 to 3.8 min each on 16 vCPUs (Intel Xeon).", "BoltzTraP2, band interpolation and Boltzmann transport, 3 runs (48 atoms, 8 bands): from 7 s (519 irreducible k-points) to 11 s (315 irreducible k-points) on 4 vCPUs (AMD EPYC), summing to 27 s.", "BoltzTraP2, band interpolation and search for valleys (48 atoms, 8 bands, 185 irreducible k-points): 2 s on 4 vCPUs (Intel Xeon).", "Together these used 2.6 vCPU-hours."]}}